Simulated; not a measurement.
{"material": "amorphous SiO₂/largely crystalline HfO₂ with an oxide layer of 75% Sr and 25% Nd", "family": "dipole layers between amorphous silica and largely crystalline hafnia", "design": {"dopant": "Nd", "codopant": "Sr", "share": 75}, "added_cations_1e14_per_cm2": {"Nd": 1.81, "Sr": 5.44}, "method": "Learned potentials made this structure. NEP89 quenched the two films, and PET-MAD relaxed them, and then, with every mass set to 25 u, melted the middle of the stack at 5000 K, held it at 3200 K for 4.5 ps, cooled it to 1400 K in 9 ps and then to 100 K, and relaxed it. r²SCAN in our DFT code at 500 eV (PAW, Γ point, dipole correction) then relaxed it for up to 12 steps, towards 0.12 eV/Å. Atoms tagged 0 stayed where the potentials put them, and those tagged 2 moved as one body. The undoped stacks' and crystalline oxides' values were calculated beforehand in our DFT code, with the same PAW files. A threshold shift is the vacuum step of a blank, which is the same stack with a layer of HfO₂, less this stack's. The learned potential is poor for open 4f shells, so it melted La in place of Nd, and only the DFT relaxation tells the two apart. There Nd is trivalent, with its 4f electrons held in the core, so their levels are left out of the gap.", "check_against_measurements": "This method missed its check: for six elements, differences between mean shifts were 0.32 V off, where 0.25 was allowed and predicting no change gives 0.44. That supports a large change's direction, and not its size. The other quantities are unchecked. No measured shift was compared for Nd. Measured with Sr alone, in other stacks: the most negative of five caps of unknown dose (Kirsch et al., Applied Physics Letters, 2008), whose shifts were 0.25 to 0.6 V in size (Sivasubramani et al., VLSI Symposium 2007).", "limits": "There is no silicon channel, gate metal or fixed charge, and the layer was put at the interface by hand. The potentials have no explicit long-range electrostatics. PET-MAD's energies favour large dipoles more than r²SCAN's do, so it probably exaggerates differences between layers. The slab's free faces can set its gap. The melt's height is fixed by an assumed volume for each oxide, which the added thickness mostly repeats.", "note": "This is one small glass. Its step scatters from glass to glass by 0.6 to 1.2 V, depending on the layer, so only the mean of many is a prediction. A state's shares are as our DFT code divides it among the atoms, and another division would give other shares.", "caution": "Some of these results are doubtful; see the notes after them.", "zero_of_the_shifts": "The blank only adds HfO₂ to HfO₂, which should shift nothing, yet its vacuum step lies 0.26 ± 0.05 V from that of the stack with no layer, for an unknown cause. So the zero of these shifts is unsure by about that much, and those from the blank were mostly more negative than the measured ones.", "threshold_shift_of_all_cells_V": {"mean": -0.955, "standard_error": 0.083, "cells": 128, "mean_from_the_stack_with_no_layer": -0.69}, "r2SCAN": {"vacuum_step_hafnia_less_silica_eV": -0.716, "slab_gap_eV": 4.281, "highest_filled_state_shares": {"O": 0.94, "Si": 0.05, "Hf": 0.0, "Nd": 0.0, "Sr": 0.01}, "lowest_empty_state_shares": {"O": 0.52, "Si": 0.03, "Hf": 0.32, "Nd": 0.01, "Sr": 0.11}, "threshold_shift_V": -1.113, "largest_force_left_eV_per_angstrom": 0.509, "dopants": {"Nd": {"effective_coordination_number": 5.58, "oxygen_bond_angstrom": 2.388, "share_of_its_oxygens_on_Si": 0.36, "share_of_its_oxygens_on_Hf": 0.73}, "Sr": {"effective_coordination_number": 5.32, "oxygen_bond_angstrom": 2.546, "share_of_its_oxygens_on_Si": 0.46, "share_of_its_oxygens_on_Hf": 0.54}}, "Si_O_Si_bridges": 43, "oxygens_on_one_Si": 10, "O_O_bonds": 0}, "structure_from_the_learned_potentials": {"cell_angstrom": [10.5, 10.5, 29.0], "elements": "O O Si O O Si O O O O Si Si O Si O O Si Si Si O Si O O O Si Si O O O O Si Si O O O O Si O O O O O Si O Si Si O Si O O O O Si O O O O O O O O Si O Si Si Si O O Si O O O O O Hf O O O O O O Hf Hf Hf Hf O Hf Hf O O O O O O O Hf O Hf O O O O O O Hf O Hf Hf O O Hf O Hf O O O O O Hf Hf Hf O O Hf O O O Hf O O O Hf Hf O O Hf O O O O Hf Hf O O Nd O Sr O Sr Sr Sr O O O Sr O O Sr Nd O O", "tags": "10011100110111100111001010010100011010000001010000110001011001111111010121122121211112211111222221211221122211222122111111112222111221221211222211111111111111111", "positions_angstrom": [[0.409, 3.472, 11.389], [4.109, 6.675, 7.319], [1.584, 4.051, 7.842], [9.294, 0.035, 11.921], [6.843, 6.302, 10.863], [1.727, 4.366, 10.995], [2.352, 7.379, 5.566], [8.678, 5.124, 7.459], [3.94, 1.917, 10.168], [8.866, 3.525, 9.604], [1.629, 8.667, 6.286], [7.955, 6.439, 12.012], [0.543, 9.724, 16.255], [1.628, 8.944, 9.497], [7.782, 0.982, 13.99], [1.655, 8.47, 7.912], [7.398, 9.168, 8.375], [2.472, 4.059, 16.634], [8.103, 1.077, 12.425], [3.391, 7.241, 12.966], [3.836, 0.393, 6.144], [2.869, 3.189, 7.374], [3.564, 4.474, 17.858], [0.127, 3.354, 7.678], [3.014, 6.896, 11.475], [7.943, 5.652, 6.095], [7.91, 9.407, 5.275], [0.138, 8.999, 10.187], [6.96, 10.434, 7.455], [2.579, 8.045, 10.416], [5.672, 6.67, 7.738], [6.789, 10.482, 5.834], [5.194, 10.15, 5.594], [2.313, 10.447, 9.633], [6.029, 9.022, 12.145], [5.534, 3.272, 6.5], [9.953, 8.994, 11.704], [0.074, 8.82, 5.798], [6.182, 8.06, 8.434], [6.534, 6.389, 6.407], [7.602, 4.289, 5.223], [2.514, 9.981, 5.892], [3.943, 3.288, 6.144], [5.013, 10.115, 9.933], [9.007, 8.393, 6.001], [6.32, 9.922, 10.9], [3.984, 0.674, 7.749], [2.973, 6.073, 6.313], [8.116, 2.613, 7.126], [3.692, 1.853, 5.39], [2.947, 3.631, 11.784], [1.847, 4.302, 9.409], [9.042, 3.619, 7.973], [3.614, 4.779, 5.49], [7.008, 1.477, 5.19], [4.195, 6.114, 10.647], [8.846, 6.849, 5.448], [1.683, 5.881, 11.501], [8.969, 5.165, 11.768], [8.65, 8.45, 7.599], [5.913, 5.393, 8.707], [3.829, 0.522, 9.345], [6.8, 0.908, 11.469], [9.296, 3.712, 11.161], [4.37, 2.843, 11.424], [5.605, 5.434, 10.311], [8.868, 7.783, 11.902], [5.509, 3.934, 10.963], [7.038, 2.917, 5.96], [7.595, 9.556, 9.906], [1.665, 5.462, 7.064], [4.709, 2.244, 12.868], [0.484, 5.988, 23.804], [1.248, 7.787, 18.039], [2.619, 4.279, 19.771], [8.125, 7.729, 21.795], [5.404, 0.734, 21.99], [1.106, 3.868, 17.481], [8.169, 2.477, 23.75], [4.08, 9.542, 20.18], [0.479, 2.488, 23.809], [5.304, 9.402, 18.581], [2.506, 7.666, 19.609], [7.04, 6.845, 15.301], [8.063, 7.908, 19.635], [0.477, 9.49, 23.81], [6.877, 4.228, 23.377], [0.219, 9.482, 18.288], [6.756, 9.494, 20.029], [6.804, 2.329, 19.677], [6.445, 7.533, 18.419], [6.306, 4.677, 18.638], [8.125, 4.226, 21.792], [8.169, 9.474, 23.756], [5.404, 4.233, 21.987], [1.627, 7.739, 23.381], [0.154, 0.736, 21.993], [2.765, 0.78, 19.655], [2.875, 7.745, 21.794], [9.294, 2.442, 20.192], [3.987, 0.435, 18.034], [8.125, 0.725, 21.797], [5.404, 7.737, 21.989], [8.977, 3.707, 17.961], [5.044, 6.108, 18.084], [0.152, 7.738, 21.994], [4.289, 2.484, 22.276], [6.875, 7.729, 23.38], [1.387, 0.938, 18.019], [2.772, 10.458, 14.519], [1.625, 0.738, 23.384], [8.174, 5.973, 23.75], [9.54, 2.483, 22.279], [3.988, 2.494, 20.046], [5.728, 2.482, 23.804], [2.92, 9.49, 23.755], [6.078, 3.179, 15.637], [6.664, 0.326, 17.865], [7.897, 4.06, 19.647], [10.481, 2.423, 18.543], [1.741, 0.861, 15.916], [3.08, 2.644, 16.074], [7.18, 6.201, 13.419], [7.892, 0.657, 19.62], [2.876, 4.236, 21.791], [2.925, 5.988, 23.745], [2.922, 2.492, 23.753], [9.542, 5.982, 22.278], [2.525, 5.15, 15.48], [9.063, 8.293, 17.938], [4.06, 5.969, 20.043], [9.538, 9.485, 22.282], [6.874, 0.728, 23.382], [9.354, 9.51, 20.142], [5.732, 5.982, 23.801], [4.292, 5.985, 22.273], [1.581, 9.549, 19.833], [0.154, 4.233, 21.993], [1.464, 5.863, 19.768], [8.799, 5.985, 19.936], [1.63, 4.236, 23.379], [4.288, 9.486, 22.28], [5.727, 9.482, 23.808], [2.875, 0.742, 21.798], [5.361, 2.417, 17.787], [8.615, 5.866, 15.865], [8.536, 10.208, 15.955], [0.354, 1.785, 14.949], [8.509, 3.447, 15.242], [5.359, 10.385, 13.936], [1.179, 0.967, 12.7], [3.917, 7.857, 18.107], [1.459, 2.598, 19.907], [0.597, 9.011, 12.821], [10.177, 6.001, 17.719], [6.802, 8.755, 15.357], [9.331, 0.77, 18.12], [1.91, 8.045, 14.614], [4.565, 4.182, 14.422], [5.389, 5.997, 16.064], [8.674, 2.6, 12.161]]}, "structure_after_r2SCAN": {"cell_angstrom": [10.5, 10.5, 29.0], "elements": "O O Si O O Si O O O O Si Si O Si O O Si Si Si O Si O O O Si Si O O O O Si Si O O O O Si O O O O O Si O Si Si O Si O O O O Si O O O O O O O O Si O Si Si Si O O Si O O O O O Hf O O O O O O Hf Hf Hf Hf O Hf Hf O O O O O O O Hf O Hf O O O O O O Hf O Hf Hf O O Hf O Hf O O O O O Hf Hf Hf O O Hf O O O Hf O O O Hf Hf O O Hf O O O O Hf Hf O O Nd O Sr O Sr Sr Sr O O O Sr O O Sr Nd O O", "tags": "10011100110111100111001010010100011010000001010000110001011001111111010121122121211112211111222221211221122211222122111111112222111221221211222211111111111111111", "positions_angstrom": [[0.4, 3.559, 11.362], [4.109, 6.675, 7.319], [1.584, 4.051, 7.842], [9.398, 0.179, 11.721], [6.794, 6.416, 10.892], [1.752, 4.394, 10.98], [2.352, 7.379, 5.566], [8.678, 5.124, 7.459], [4.083, 1.961, 10.083], [8.849, 3.555, 9.59], [1.629, 8.667, 6.286], [7.982, 6.58, 11.973], [0.91, 9.766, 15.791], [1.652, 8.99, 9.466], [7.92, 0.957, 13.81], [1.655, 8.47, 7.912], [7.398, 9.168, 8.375], [3.099, 3.89, 16.175], [8.188, 1.168, 12.266], [3.607, 7.279, 12.81], [3.836, 0.393, 6.144], [2.869, 3.189, 7.374], [4.173, 4.34, 17.393], [0.127, 3.354, 7.678], [3.07, 6.916, 11.391], [7.943, 5.652, 6.095], [7.91, 9.407, 5.275], [0.153, 9.079, 10.081], [6.96, 10.434, 7.455], [2.575, 8.07, 10.373], [5.672, 6.67, 7.738], [6.789, 10.482, 5.834], [5.194, 10.15, 5.594], [2.364, 10.491, 9.66], [6.182, 9.216, 12.234], [5.534, 3.272, 6.5], [9.99, 9.106, 11.598], [0.074, 8.82, 5.798], [6.182, 8.06, 8.434], [6.534, 6.389, 6.407], [7.602, 4.289, 5.223], [2.514, 9.981, 5.892], [3.943, 3.288, 6.144], [5.041, 10.096, 9.958], [9.007, 8.393, 6.001], [6.381, 10.004, 10.903], [3.984, 0.674, 7.749], [2.973, 6.073, 6.313], [8.116, 2.613, 7.126], [3.692, 1.853, 5.39], [2.938, 3.542, 11.673], [1.84, 4.349, 9.392], [9.042, 3.619, 7.973], [3.614, 4.779, 5.49], [7.008, 1.477, 5.19], [4.159, 6.125, 10.467], [8.846, 6.849, 5.448], [1.754, 5.895, 11.519], [8.971, 5.29, 11.681], [8.65, 8.45, 7.599], [5.913, 5.393, 8.707], [3.897, 0.531, 9.345], [6.899, 1.035, 11.283], [9.302, 3.825, 11.123], [4.422, 2.871, 11.379], [5.615, 5.504, 10.294], [8.892, 7.913, 11.811], [5.538, 4.053, 11.049], [7.038, 2.917, 5.96], [7.618, 9.546, 9.898], [1.665, 5.462, 7.064], [4.829, 2.288, 12.788], [1.049, 5.909, 23.258], [1.865, 7.804, 17.427], [3.115, 4.174, 19.245], [8.689, 7.65, 21.25], [5.969, 0.655, 21.445], [1.739, 3.824, 17.069], [8.734, 2.398, 23.204], [4.656, 9.436, 19.582], [1.044, 2.409, 23.264], [5.97, 9.327, 17.755], [3.122, 7.668, 19.066], [7.441, 7.019, 15.387], [8.63, 7.811, 19.095], [1.042, 9.412, 23.265], [7.442, 4.149, 22.831], [0.754, 9.431, 17.822], [7.313, 9.38, 19.31], [7.374, 2.283, 19.232], [7.119, 7.267, 17.794], [6.886, 4.549, 18.149], [8.69, 4.147, 21.246], [8.734, 9.395, 23.21], [5.969, 4.154, 21.441], [2.191, 7.66, 22.836], [0.719, 0.657, 21.448], [3.411, 0.632, 19.11], [3.439, 7.666, 21.249], [9.855, 2.377, 19.663], [4.608, 0.326, 17.435], [8.689, 0.646, 21.252], [5.969, 7.658, 21.443], [9.592, 3.668, 17.451], [5.563, 5.958, 17.737], [0.717, 7.659, 21.449], [4.854, 2.405, 21.73], [7.44, 7.65, 22.834], [1.96, 0.83, 17.566], [3.003, 10.472, 14.024], [2.189, 0.659, 22.839], [8.739, 5.894, 23.204], [10.105, 2.404, 21.733], [4.533, 2.405, 19.482], [6.293, 2.403, 23.258], [3.485, 9.411, 23.209], [6.565, 3.186, 15.284], [7.278, 0.454, 17.331], [8.492, 3.991, 19.132], [11.062, 2.35, 18.055], [2.101, 0.901, 15.46], [3.589, 2.411, 15.756], [7.309, 6.393, 13.43], [8.429, 0.609, 19.093], [3.44, 4.158, 21.245], [3.49, 5.91, 23.2], [3.487, 2.413, 23.207], [10.107, 5.904, 21.732], [3.193, 4.923, 14.982], [9.611, 8.225, 17.394], [4.623, 5.883, 19.574], [10.103, 9.406, 21.736], [7.438, 0.65, 22.836], [9.906, 9.417, 19.606], [6.296, 5.903, 23.255], [4.857, 5.906, 21.727], [2.126, 9.467, 19.353], [0.719, 4.154, 21.447], [2.07, 5.847, 19.198], [9.415, 5.904, 19.42], [2.194, 4.157, 22.834], [4.852, 9.407, 21.734], [6.292, 9.403, 23.262], [3.44, 0.664, 21.252], [5.91, 2.388, 17.38], [9.065, 5.986, 15.556], [8.978, 10.246, 15.558], [0.67, 1.874, 14.608], [8.958, 3.56, 14.936], [5.503, 10.661, 14.004], [1.418, 0.986, 12.32], [4.535, 7.747, 17.59], [1.994, 2.515, 19.444], [0.631, 9.095, 12.705], [10.821, 5.945, 17.265], [6.835, 8.92, 15.618], [9.903, 0.713, 17.643], [2.131, 8.11, 14.425], [5.273, 4.423, 14.014], [5.851, 5.938, 15.722], [8.657, 2.742, 12.132]]}, "notes_on_the_results": {"known_limit": "Where our DFT code holds a lanthanide's 4f shell in the core, it uses pslibrary's PAW files with an added f projector. That projector was set by agreement with VASP, so a repeat in VASP isn't wholly independent. "}, "run_times": ["melt and quench of 2 cells with the learned potential PET-MAD, 64 runs (161 atoms): 1,930 to 5,712 s each on 4 vCPUs (AMD EPYC, Intel Xeon).", "r²SCAN relaxation in our DFT code, 128 runs (161 atoms): 146 to 1,354 s each on 16 vCPUs (AMD EPYC, Intel Xeon).", "HSE06 single point in our DFT code, 4 runs (161 atoms): 535 to 1,103 s each on 16 vCPUs (AMD EPYC, Intel Xeon)."]}